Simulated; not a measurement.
{"formula": "ScAm2NbO6", "space_group": "P2_1/c", "property": "effective masses", "method": {"name": "r²SCAN without spin–orbit coupling or phonons, as the bare bands' conductivity masses, averaged over each edge's carriers at 300 K", "program": "The DFT code and BoltzTraP2 26.3.1"}, "notes": ["A carrier's mass is the harmonic mean over directions.", "The distance to the next band is the least at one k-point, among the states within 0.1 eV of the edge.", "The moments are held in their order, which a real crystal may have lost at 300 K. Another order, even of nearly the same energy, can halve or double a heavy mass.", "In reality an actinide's 5f bands are much changed by spin–orbit coupling and by correlation, which are left out, so the figures for any edge that is made of them are only a rough guide.", "Coordinates of k are in the reciprocal axes of the conventional cell.", "The remaining notes are on the crystal's structure and ground state.", "Rough estimates, from structures that learned potentials relaxed, put some other structures of this formula higher, and DFT didn't calculate them.", "Nearly all the compounds of Am from which the hull is built are copies of like elements' compounds, so a missing competing phase is likelier than usual.", "A partly filled 5f shell has several states in r²SCAN, and a calculation can end in one that is up to 0.1 eV per atom above the lowest, with another gap and another ranking of the magnetic orders. In our tests against measurement, r²SCAN bound trivalent americium too weakly, by about 0.8 eV for each Am atom, and tetravalent by 0.4. So it can make americium divalent where it really isn't.", "The ground state's moments on americium are the spins alone, without the orbital moments that spin–orbit coupling brings. In trivalent americium, the usual kind, the orbital moment cancels the spin, so americium may really have no moment.", "r²SCAN puts the filled 5f levels of americium too high and the empty ones too low, so the real gap may be much wider than r²SCAN's, as it was by 1.5 to 2 eV in our tests of three dioxides.", "With spin–orbit coupling a gap in r²SCAN is usually too narrow, so it needn't be nearer the real one than the gap without.", "r²SCAN can choose the wrong magnetic order, or give one to a crystal that really has none."], "caution": "Some of these results are doubtful; see the notes after them.", "values": {"electron_mass_mₑ": 1.2, "electron_masses_by_direction_mₑ": {"at 24° from the normal to the bc plane": 1.7, "across that direction": 1.0}, "electron_density_of_states_mass_mₑ": 1.2, "effective_density_of_conduction_states_at_300_K_per_cm3": 3.4e+19, "conduction_bottom_at": "Γ", "distance_to_the_next_conduction_band_of_its_spin_eV": 0.04, "hole_mass_mₑ": 9.3, "hole_masses_by_direction_mₑ": {"at 2° from a": 5.6, "at 2° from the normal to the ab plane": 14, "along b": 14}, "hole_density_of_states_mass_mₑ": 11, "effective_density_of_valence_states_at_300_K_per_cm3": 8.7e+20, "valence_top_at": "near k = (0, 0.48, 0.4)", "distance_to_the_next_valence_band_of_its_spin_eV": 0.0}, "structure": {"cell": {"a": 5.643, "b": 5.742, "c": 9.794, "beta": 125.11}, "sites": [["Sc", "2a", 0, 0, 0], ["Am", "4e", 0.264, 0.0502, 0.7504], ["Nb", "2d", 0.5, 0, 0.5], ["O", "4e", 0.1699, 0.0183, 0.2554], ["O", "4e", 0.26, 0.7069, 0.0442], ["O", "4e", 0.3422, 0.218, 0.0476]], "relaxed_in": "r²SCAN", "starting_structure": "a guess, made by putting other elements into another crystal's structure, with its cell estimated from like compounds, by learned potentials and a fit to DFT's volumes"}, "ground_state": {"method": "r²SCAN", "program": "dft", "energy_above_hull_meV_per_atom": 0, "magnetic_order": "antiferromagnetic"}, "notes_on_the_results": {"notes": ["Spin–orbit coupling, which is left out, takes much of r²SCAN's gap, so the real masses may be far from these, and even several times lighter.", "HSE06 puts the valence top near k = (0, 0.33, 0), so the holes' masses may differ from these.", "The gap of these bands, 0.26 eV, is well under HSE06's, 0.87, so their edges may be other states than the real ones, or have other shapes."], "on_the_method": {"known_error": "We have no test on magnets or on bands as narrow as its holes', whose masses depend strongly on the functional, and whose real carriers often hop as small polarons."}}, "run_times": {"this_property": ["r²SCAN single point with band energies, 6 runs (20 atoms, 150 k-points, spin-polarised): from 2.2 min (bands at 63 k-points) to 6.5 min (bands at 320 k-points) on 16 vCPUs (Intel Xeon), summing to 27 min.", "BoltzTraP2, band interpolation and Boltzmann transport (20 atoms, 36 bands, 570 irreducible k-points): 22 s on 4 vCPUs (Intel Xeon).", "Together these used 7.2 vCPU-hours."]}}